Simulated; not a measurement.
{"film": "amorphous Ga–Zn oxide (Ga:Zn = 2:1)", "defect": "an oxygen vacancy", "method": "Plane-wave PAW DFT in VASP 6.6.1, with the potentials In_d, Ga_d_GW, Zn, O and H, at 450 eV, in a periodic amorphous cell of about 72 metal atoms, made self-consistent at the one k-point (¼, ¼, ¼). Each run begins with a rough one in PBEsol, which in a charged cell gives a BRMIX warning, as it starts from neutral atoms. Every run is a single point at a structure that r²SCAN relaxed in our DFT code, in a cell that a learned potential had quenched. A defect's structure is a minimum from a search about one site. It needn't be the lowest there, nor its charge the stable one. The cell has one defect for about 100 O, and a uniform background cancels any charge. Its O are matched to the perfect film's by the least movement, which also names any vacant site, and a distance from the defect is from the nearest of that site and its H. r²SCAN and LAK are meta-GGAs, and HSE06 is a screened hybrid. A shift is a core electron's binding energy, as XPS sees it, less its element's mean in the perfect cell. An initial-state shift has no hole, and is that of the depth of r²SCAN's 1s level, for the metals too. A shift with the hole comes from the cost in total energy of taking an electron from one atom's O 1s, In 3d, Ga 2p or Zn 2p shell and out of the cell, while the valence electrons relax, without spin, and the atoms and the other core electrons are held. That cost less the 1s level's depth is set against its mean over eight O, or two atoms of that metal, drawn at random from the perfect cell, and the difference is added to the initial-state shift. A defect's cell is aligned with the perfect one on the levels of the half of the atoms that lie furthest from the defect. The atoms described are any hydroxyl's O, the nearest metal to any H on metal and, where electrons are trapped, the nearby metal or pair of metals whose spheres gain most s electrons in r²SCAN. Beside an H, those must also match the metals that hold the electrons in our DFT code. If that leaves no O or no metal, the most changed one is added, which is that within 4 Å whose 1s level the defect moves most, up or down. In, Ga and Zn count as bonded to O within 2.65, 2.35 and 2.5 Å, and to H within 2.45, 2.2 and 2.25, and H to O within 1.3.", "film's_making": "The film is modelled by 8 cubic, periodic and stoichiometric cells of 168 atoms, with no surface and no hydrogen of their own. A learned potential cooled each from a melt, at 10 K/ps from 1,900 to 700 K, at no pressure. r²SCAN relaxed the cells to zero pressure, though a cube keeps a shear stress of about 1 GPa, and aged them: it put a vacancy (neutral, and +2) or a proton at each O, or a hydride beside each metal atom, relaxed, undid that and relaxed again, and kept any form that was over 0.04 eV lower with no O–O or metal–metal bond. A wider search can still find lower ones. A sputtered or ALD film isn't made so, and its structure may differ.", "known_errors": "An initial-state shift can have the wrong sign beside a defect: in our first 450 or so defects, r²SCAN's hole added 0.4 to 1.0 eV at a hydroxyl, and took 0.3 to 1.0 eV from a metal with trapped electrons, 0.2 ± 0.1 from a hydride's metal and 0.1 ± 0.2 from an O beside a vacancy. Beside a charged defect that was alone, with no free carriers, the shifts would be roughly 0.2 eV higher for each positive charge and lower for each negative one, which can be 100% of them, and that isn't added. The few drawn atoms leave the zero of the shifts with a hole unsure by about 0.04 eV, or 8% of a shift of 0.5 eV. In five defects' cells, a cutoff of 600 eV or four k-points moved r²SCAN's shifts by at most 0.01 eV, or 2% of their mean size. Between gases, such shifts were within about 5% of those of PySCF with all electrons, though each metal had only two or three gases. No larger cell was tried, and no second code has repeated a film.", "lab_check": "Against hydroxyls' measured O 1s shifts in eight crystalline hydroxides and oxyhydroxides, r²SCAN's were 14% (0.16 eV) off on average, mostly too small, which passes our bar of 25%. LAK's and HSE06's were 12% off. In amorphous InGaZnO₄, ZnGa₂O₄ and ZnAl₂O₄, seven separations of O 1s from a metal's line, less the same in that metal's own oxide, were 92% (0.23 eV) off in r²SCAN, which misses that bar, though the sources themselves scatter by 0.1 to 0.3 eV. The shifts of metal–metal bonds in GaSe and InSe had the right sign and were 33% too small, but are too few for a test. No shift at a vacancy or a hydride was checked.", "series": "XPS shifts: oxygen vacancies in amorphous Ga–Zn oxide (Ga:Zn = 2:1)", "cell": {"name": "cell 6, site 112", "atoms_with_no_defect": "Ga48 Zn24 O96", "side_Å": 12.84, "film's_density_g/cm³": 5.08}, "charge": "0", "metals_about_the_vacant_site_in_the_perfect_film": "Ga3", "atoms_within_4_Å_of_the_defect_or_described_below,_by_their_numbers_in_this_cell,_xyz_in_Å": "the vacant site: 0.00 0.00 0.00; Ga 39: 0.26 0.39 1.22; Ga 29: -1.80 0.00 -0.02; O 113: 1.76 1.27 0.37; O 100: 0.48 -1.00 2.45; O 122: -0.49 -2.64 0.39; Ga 1: 2.05 1.40 -1.45; O 90: 0.11 1.79 2.48; O 75: -2.49 0.97 -1.70; O 158: -2.70 -1.53 -0.63; O 165: -0.64 -0.96 -2.98; O 139: 0.69 1.72 -2.63; O 126: 2.68 -0.27 -1.84; O 114: -0.84 3.15 -0.05; O 130: -2.94 0.92 1.18; Zn 51: -0.87 -2.46 2.23; Ga 4: 0.82 -3.40 -0.54; Zn 65: -2.54 -0.93 -2.49; Ga 33: 3.42 -1.35 -0.54; Zn 70: -0.07 3.38 -1.76; Ga 25: -0.37 3.44 1.68; Ga 36: -1.96 -3.25 -0.69; Ga 34: 0.09 0.45 -3.88; Zn 55: 2.46 2.73 1.40; Zn 67: -2.75 2.85 0.43; O 133: 2.55 -2.97 -0.76", "about_this_form": ["The film doesn't go back once this defect is undone, so its changes include a lasting rearrangement."], "atoms": [{"line": "O 1s of atom 90", "is": "the most changed O within 4 Å", "neighbours_(and_how_many_O_each_metal_has)": "Ga at 1.89 Å (3 O), Ga at 1.89 Å (4 O), Zn at 1.95 Å (4 O)", "from_the_defect_Å": 3.06, "in_the_perfect_film": "Ga at 1.88 Å (4 O), Ga at 1.92 Å (4 O), Zn at 2.05 Å (4 O), Zn at 2.11 Å (4 O)", "moved_from_there_Å": 0.33, "initial-state_shift_in_r²SCAN_eV": -0.31, "of_which_the_change_from_the_perfect_film_eV": -0.64, "shift_with_the_hole_eV": {"r²SCAN": -0.46, "LAK": -0.48, "HSE06": -0.49}}, {"line": "Ga 2p of atom 29", "is": "a metal with a share of the trapped electrons", "neighbours": "O at 1.89, 1.90 and 2.06 Å; nearest metal Ga at 2.43 Å", "from_the_defect_Å": 1.8, "in_the_perfect_film": "O at 1.81, 1.85, 1.85 and 1.95 Å; nearest metal Zn at 2.71 Å", "moved_from_there_Å": 0.24, "s_electrons_gained_in_r²SCAN": 0.12, "initial-state_shift_in_r²SCAN_eV": -0.03, "of_which_the_change_from_the_perfect_film_eV": -0.08, "shift_with_the_hole_eV": {"r²SCAN": -0.46, "LAK": -0.48, "HSE06": -0.53}}, {"line": "Ga 2p of atom 39", "is": "a metal with a share of the trapped electrons", "neighbours": "O at 1.87, 1.89 and 1.94 Å; nearest metal Ga at 2.43 Å", "from_the_defect_Å": 1.31, "in_the_perfect_film": "O at 1.80, 1.86, 1.88 and 1.90 Å; nearest metal Ga at 2.78 Å", "moved_from_there_Å": 0.77, "s_electrons_gained_in_r²SCAN": 0.07, "initial-state_shift_in_r²SCAN_eV": -0.15, "of_which_the_change_from_the_perfect_film_eV": -0.28, "shift_with_the_hole_eV": {"r²SCAN": -0.56, "LAK": -0.6, "HSE06": -0.62}}], "other_atoms_within_4_Å": {"columns": "the atom (and its neighbours), its distance from the defect in Å, its initial-state shift in r²SCAN, and the change in that from the perfect film, in eV", "rows": ["O 113 (Ga2Zn, was Ga3Zn) 2.20 0.27 0.25", "O 100 (Ga2Zn) 2.69 -0.58 -0.29", "O 122 (Ga2Zn) 2.71 -0.56 -0.04", "Ga 1 (4 O, was 5 O) 2.88 0.21 0.12", "O 75 (Ga3Zn) 3.16 0.25 -0.19", "O 158 (Ga2Zn) 3.17 -0.44 -0.28", "O 165 (GaZn2) 3.19 -0.56 -0.07", "O 139 (Ga2Zn) 3.21 0.15 0.35", "O 126 (Ga2Zn) 3.26 0.28 0.30", "O 114 (GaZn2, was Ga2Zn2) 3.27 -0.48 -0.33", "O 130 (Ga2Zn2, was GaZn2) 3.30 -0.23 0.04", "Zn 51 (4 O) 3.43 -0.51 -0.27", "Ga 4 (4 O) 3.54 -0.01 -0.11", "Zn 65 (4 O) 3.68 -0.53 -0.26", "Ga 33 (4 O) 3.71 0.31 0.22", "Zn 70 (4 O) 3.81 0.08 0.25", "Ga 25 (4 O) 3.85 -0.17 -0.10", "Ga 36 (5 O) 3.85 -0.46 -0.10", "Ga 34 (4 O) 3.91 -0.01 0.08", "Zn 55 (4 O, was 5 O) 3.93 0.62 0.79", "Zn 67 (4 O) 3.98 0.13 0.29", "O 133 (Ga3) 3.99 0.24 0.03"]}, "initial-state_shifts_in_r²SCAN_of_the_cell's_95_O": {"mean_change_from_the_perfect_film_of_the_12_within_4_Å_eV": -0.07, "greatest_eV": {"here": 0.93, "at_the_same_sites_in_the_perfect_film": 0.83}, "number_over_+0.8_eV": {"here": 2, "at_the_same_sites_in_the_perfect_film": 2}}, "mean_seconds_for_one_hole_on_16_vCPUs,_with_the_last_two_starting_from_r²SCAN's_orbitals": {"the start in PBEsol": 306, "r²SCAN": 343, "LAK": 354, "HSE06": 2989}, "run_times": ["r²SCAN ground state, with core levels and field gradients, in VASP, 2 runs (167 to 168 atoms): 411 to 639 s each on 16 vCPUs (AMD EPYC, Intel Xeon).", "single points with a core hole in r²SCAN, then LAK, then HSE06, in VASP, 3 runs (167 atoms): 3,116 to 4,630 s each on 16 vCPUs (AMD EPYC).", "LAK ground state, with core levels and field gradients, in VASP (167 atoms): 582 s on 16 vCPUs (AMD EPYC).", "HSE06 ground state, with core levels and field gradients, in VASP (167 atoms): 3,333 s on 16 vCPUs (Intel Xeon)."]}